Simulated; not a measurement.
{"formula": "K2Ag2MgBr6", "space_group": "C2/m", "property": "refractive index and optical absorption", "method": {"name": "r²SCAN+rVV10 by independent particles, moved to HSE06's gap, without excitons, local fields, phonons or spin–orbit coupling", "program": "dft", "known_error": "In our tests on 54 crystals with direct gaps over 1.2 eV, it missed the refractive index measured below the gap by 3% on average, while Abbe numbers were about a quarter too high, and absorption near the edge was often only half the measured."}, "notes": ["The onsets share the error of HSE06's gap. In our tests on 80 compounds of Cu or Ag, HSE06 missed the measured gap by 0.35 eV on average, and was usually too narrow.", "The remaining notes are on the crystal's structure and ground state.", "r²SCAN+rVV10 puts Cu's and Ag's filled d levels too high, so such a compound's gap is typically 1 to 2 eV too narrow, and can close."], "values": {"refractive_index_at_long_wavelengths": 1.84, "electronic_permittivity": 3.38, "refractive_index_at_589_nm": 1.89, "refractive_index_at_589_nm_by_polarisation": {"at 18° from c": 1.84, "along b": 1.88, "at 13° from a": 1.93}, "birefringence_at_long_wavelengths": 0.083, "birefringence_at_589_nm": 0.092, "abbe_number": 23, "onset_of_direct_absorption_at_1_per_μm_eV": 3.59, "onset_above_band_gap_eV": 0.25, "onset_of_direct_absorption_at_10_per_μm_eV": 4.52, "direct_absorption_at_589_nm_per_μm": 0, "efficiency_of_an_ideal_solar_cell_0.5_μm_thick_by_direct_absorption_percent": 0.8}, "structure": {"cell": {"a": 14.208, "b": 7.466, "c": 7.232, "beta": 120.83}, "sites": [["K", "4i", 0.2484, 0, 0.6884], ["Ag", "4i", 0.4208, 0, 0.2799], ["Mg", "2a", 0, 0, 0], ["Br", "4i", 0.2112, 0, 0.0931], ["Br", "8j", 0.0592, 0.2465, 0.3052]], "relaxed_in": "r²SCAN+rVV10", "starting_structure": "a calculated one from the Alexandria database"}, "ground_state": {"method": "r²SCAN+rVV10", "program": "dft", "energy_above_hull_meV_per_atom": 80, "magnetic_order": "none"}, "notes_on_the_results": {"notes": ["Every transition is moved up by 0.70 eV, which makes the least direct gap 3.34 eV, as in HSE06. That is also its band gap.", "The transition across r²SCAN+rVV10's least direct gap, at Γ, is forbidden or nearly so: its Kane energy 2|p|²/m is under 0.01 eV. The first transition at that point whose mean Kane energy is 1 eV or more lies 0.20 eV higher.", "Some polarisation reaches 1 per μm at 3.54 eV, and at 4.10 eV all of them do, a spread of 0.56 eV. The first polarisation lies along b and the last perpendicular to the ab plane, 90° apart.", "Up to 10 eV, the mean ε₂, smoothed by 0.1 eV, has peaks of 1.7 at 5.2 eV and 4.7 at 7.9 eV."]}, "run_times": {"this_property": ["HSE06 single point with band energies (11 atoms, 30 k-points, bands at 4 k-points): 20 s on 16 vCPUs (Intel Xeon).", "r²SCAN+rVV10 single point with independent-particle optics (11 atoms, 60 k-points, 112 bands, k·p interpolation between the k-points): 54 s on 4 vCPUs (Intel Xeon).", "r²SCAN+rVV10 single point with independent-particle optics (11 atoms, 60 k-points, 1 k-point for the optics, 25 empty bands): 31 s on 4 vCPUs (Intel Xeon).", "Together these used 11 vCPU-minutes."]}}